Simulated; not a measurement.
{"material": "amorphous Hf₈₀Ta₁₅La₅ oxide", "nominal_atomic_percent": {"Hf": 26.23, "La": 1.64, "O": 67.21, "Ta": 4.92}, "how_its_cells_were_made": "The learned potential PET-MAD-S 1.6 cooled 6 melts of about 99 atoms (starting temperature 3900 to 4500 K) at 86 to 99 K/ps, with its pressure corrected to DFT's, to 45% of their starting temperature, and then to 300 K in a few ps. VASP, in r²SCAN+rVV10 without spin, then relaxed each glass's atoms and volume at 0 K. Springs kept the hot anions from pairing. So fast a quench leaves more disorder than a real glass has, and the composition may really crystallise or unmix.", "cell": "Number 1 of 6. One cell's values scatter about the glass's.", "atoms_in_the_cell": {"Hf": 26, "La": 1, "O": 66, "Ta": 5}, "structure": {"method": "A learned potential's quench, last relaxed in r²SCAN+rVV10 by our DFT code.", "cubic_cell_side_angstrom": 10.7, "positions_angstrom": {"Hf": [[4.78, 10.24, 4.48], [8.01, 5.45, 2.05], [8.03, 6.54, 9.13], [4.88, 5.2, 2.89], [1.5, 1.21, 9.53], [4.22, 6.81, 8.47], [2.45, 4.04, 8.68], [9.18, 5.64, 6.2], [3.68, 2.41, 4.5], [3.27, 6.78, 5.34], [9.83, 3.97, 9.29], [4.93, 1.8, 7.89], [7.46, 8.29, 3.71], [6.37, 9.5, 7.39], [8.49, 1.34, 8.64], [5.79, 4.58, 6.19], [9.74, 9.37, 9.09], [2.34, 9.85, 6.56], [5.93, 4.29, 9.94], [4.32, 1.71, 1.14], [2.35, 7.28, 2.35], [7.09, 2.24, 3.5], [1.01, 7.0, 8.23], [9.96, 7.84, 1.11], [3.61, 9.42, 10.17], [10.53, 7.88, 4.54]], "La": [[1.48, 10.61, 2.24]], "O": [[2.54, 10.33, 8.62], [0.73, 2.9, 8.71], [10.56, 1.41, 3.3], [1.59, 6.73, 4.21], [6.04, 6.36, 9.39], [2.86, 0.53, 0.26], [4.16, 4.9, 4.75], [10.39, 0.58, 8.86], [4.94, 6.4, 6.61], [8.28, 1.4, 4.8], [5.32, 10.31, 0.32], [4.64, 10.56, 6.75], [6.18, 4.68, 1.28], [0.82, 6.44, 1.24], [1.98, 3.43, 4.96], [3.67, 0.68, 2.87], [1.12, 5.2, 9.72], [3.32, 8.89, 4.9], [4.1, 7.03, 3.4], [6.04, 3.53, 7.98], [6.14, 9.74, 2.97], [0.59, 9.67, 5.36], [5.17, 2.37, 10.06], [7.41, 5.57, 7.04], [10.05, 7.45, 9.7], [8.03, 10.43, 10.18], [9.31, 6.84, 2.91], [0.62, 8.52, 2.69], [9.79, 5.65, 8.15], [5.02, 8.72, 8.71], [6.21, 1.49, 1.79], [6.54, 4.03, 4.35], [2.99, 8.82, 1.3], [9.1, 9.49, 4.18], [4.23, 3.2, 2.62], [2.43, 5.55, 7.38], [8.61, 7.25, 5.21], [6.65, 6.48, 3.11], [0.17, 6.84, 6.29], [5.56, 1.42, 4.54], [8.79, 10.47, 7.04], [10.16, 4.16, 0.63], [0.55, 8.92, 7.89], [2.76, 7.9, 7.04], [2.7, 7.59, 9.57], [0.52, 1.47, 0.68], [7.9, 4.57, 9.73], [8.52, 3.52, 2.55], [2.86, 0.74, 5.25], [8.89, 2.28, 10.4], [8.48, 0.93, 1.97], [3.05, 2.11, 8.41], [10.64, 9.53, 0.27], [3.06, 5.41, 1.72], [4.47, 2.94, 6.29], [7.91, 8.41, 8.33], [9.77, 4.25, 4.94], [8.1, 8.88, 1.73], [2.47, 3.21, 0.12], [8.93, 2.98, 7.76], [0.12, 1.63, 5.85], [6.63, 0.67, 8.1], [8.32, 6.62, 0.49], [0.78, 3.57, 2.53], [6.36, 9.04, 5.41], [4.04, 4.98, 9.45]], "Ta": [[1.43, 4.57, 0.99], [9.74, 2.31, 1.48], [0.31, 2.95, 4.45], [9.61, 0.22, 5.41], [7.09, 10.44, 1.15]]}}, "density": {"method": "The volume that VASP's r²SCAN+rVV10 gave after the learned potential's quench.", "known_error": "It was 4% from the measured density (root mean square) in 45 oxide glasses and dense films.", "g_per_cm3": 9.14}, "thermal_conductivity": {"method": "Calculated by the harmonic theory of Allen and Feldman, in r²SCAN+rVV10 without spin, by our plane-wave PAW DFT code. That relaxed the cell's atoms again at its volume, to 0.003 eV/Å, and found its force constants by perturbation theory, at 500 eV and Γ. They were interpolated to 4×4×4 wavevectors, with the long-ranged forces of the Born charges. A mode's diffusivity sums its couplings to the others by the heat flux, and we gave that sum's delta function a Gaussian's standard deviation of 1.1 meV, which is four spacings of the lower half of the modes. The modes have Bose–Einstein statistics, and the structure is frozen at every temperature. Anharmonicity, the long free paths of sound waves, any electrons' heat and a film's interfaces are left out.", "known_error": "It usually reads low, and it failed its check on films. For about 55 bulk oxide glasses at room temperature, it gave a median 0.8 of the measured value, and 0.65 to 1.1 for eight in ten. About a quarter of those were measured as diffusivities, which we multiplied by our own heat capacities. For 19 oxide and nitride films the median was 0.8 too, but that range was 0.5 to 1.6, and it predicted the changes between one laboratory's films no better than assuming none. In–Zn and In–Ga–Zn oxides read 0.45 to 0.75, and no oxide of Hf or Zr could be checked. Other temperatures are nearly unchecked, and the cold values can be much lower still, as Si₃N₄'s was at 100 K.", "at_300_k_w_per_m_k": 0.821, "along_x_y_and_z_at_300_k_w_per_m_k": [0.839, 0.828, 0.796], "by_temperature_w_per_m_k": {"100 K": 0.401, "150 K": 0.553, "200 K": 0.671, "250 K": 0.758, "300 K": 0.821, "400 K": 0.901, "500 K": 0.946, "600 K": 0.973}}, "dielectric_response": {"method": "Perturbation theory in r²SCAN+rVV10 by our DFT code, on a shifted 2×2×2 mesh, with the ions' part from the harmonic modes at Γ. One soft mode can dominate that part in a cell.", "known_error": "These weren't themselves checked against measurements. In 356 oxide cells both constants were a median 2% above those of a method in VASP, whose static constant erred by about 25% against measured oxides. That one was 1.6 to 1.8 times too high for five of nine films with much La or Zr, and only 0.4 to 0.6 of the four highest measured constants, those of Nb₂O₅, SrTa₂O₆, LaLuO₃ and a bismuth borate.", "electronic_dielectric_constant": 4.42, "static_dielectric_constant": 19.5, "mean_born_charges_e": {"Hf": 5.03, "La": 4.24, "O": -2.49, "Ta": 5.9}}, "run_times": ["r²SCAN+rVV10 relaxation, perturbation theory with a field and Allen–Feldman sums in our DFT code (98 atoms): 786 s on 16 vCPUs (AMD EPYC)."]}